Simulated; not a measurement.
{"formula": "KMnCl3", "space_group": "Pnma", "property": "relaxed structure and formation energy", "method": {"name": "r²SCAN+U (U = 1.7 eV on Mn)", "program": "dft", "known_error": "On oxides and halides with a U in our tests, it missed measured formation enthalpies by 0.03 eV per atom and volumes by 1% on average. Its competing phases and elements may have used one too. Put on one zero, their energies agreed within 0.13 meV per atom in nine of ten, but about one magnetic run in fifty ended in another state."}, "notes": ["A learned potential took the relaxation's first steps, and DFT finished it. No distortion of lower symmetry was looked for, except any that an order of spins or orbitals brings, so the crystal may be unstable against one.", "The hull is built from a list of measured and predicted phases of these elements, in the same method. Most of those were relaxed by a learned potential and then loosely by DFT, which in a few left the potential's cell as it was.", "The energies of the metals with a U, and of O₂, F₂ and Cl₂, each have a shift that is fitted to measured formation enthalpies.", "A label such as Cl1 counts that element's sites, in the structure's order.", "The formation energy is relative to bcc K, Mn's fitted energy and Cl₂'s fitted energy.", "The relaxed crystal is itself among the listed phases, one from the Materials Project.", "In our tests on five chlorides and bromides, the gap in r²SCAN with a U was up to 1.5 eV too narrow.", "r²SCAN+U can choose the wrong magnetic order, or give one to a crystal that really has none."], "values": {"formation_energy_eV_per_atom": -1.904, "energy_above_hull_meV_per_atom": 5, "band_gap_eV": 4.66, "gap_is_direct": false, "least_direct_gap_eV": 4.83, "density_g_per_cm3": 2.67, "volume_Å3_per_atom": 24.89, "magnetic_order": "antiferromagnetic", "kind_of_order_is_decided_in_this_method": true, "net_moment_μB_per_formula_unit": 0.0, "dimensions_of_bonding": 3, "is_polar": false, "nearest_neighbours_Å": {"Mn–Cl": 2.54, "K–Cl": 3.14}, "neighbours": {"K": "9 Cl (8 at 3.14 to 3.41 and 1 at 3.89 Å) [1 more Cl at 4.06 Å]", "Mn": "6 Cl (2 at 2.54, 2 at 2.55 and 2 at 2.56 Å) [MnCl₆ octahedron]", "Cl1": "2 Mn at 2.54 Å (158° apart) and 3 K (1 at 3.15, 1 at 3.17 and 1 at 3.89 Å)", "Cl2": "2 Mn at 2.55 and 2.56 Å (155° apart) and 3 K (1 at 3.14, 1 at 3.37 and 1 at 3.41 Å)"}, "lowest_mixture_of_other_formulas": [{"formula": "K2Mn3Cl8", "space_group": "C2/m", "share_of_atoms": 0.78, "formation_energy_eV_per_atom": -1.837, "structure_is_from": "Alexandria"}, {"formula": "K4MnCl6", "space_group": "R-3c", "share_of_atoms": 0.22, "formation_energy_eV_per_atom": -2.09, "structure_is_by_analogy": true}], "energy_above_that_mixture_meV_per_atom": -12}, "measured": ["The measured magnetic order is antiferromagnetic, at low temperature (quoted by Pawłowska and Wojciechowski, Materials Science, 2002).", "The measured Néel temperature is about 100 K (quoted by Pawłowska and Wojciechowski, Materials Science, 2002).", "A real order can be non-collinear, or repeat over a longer distance than any of the few arrangements that are calculated.", "Measured on KMnCl3 (tetragonal perovskite): density 2.67 g/cm³ (flotation in toluene).", "Measured on KMnCl3 (phase not stated): formation enthalpy -223.4 kcal/mol (298 K, solution calorimetry).", "Measured on KMnCl3 (phase not stated): formation enthalpy -223.4 kcal/mol, or -1.938 eV/atom (298 K, solution calorimetry)."], "structure": {"cell": {"a": 7.136, "b": 9.994, "c": 6.98}, "sites": [["K", "4c", 0.0546, 0.25, 0.4852], ["Mn", "4a", 0, 0, 0], ["Cl", "4c", 0.4917, 0.25, 0.5687], ["Cl", "8d", 0.2068, 0.5349, 0.7055]], "relaxed_in": "r²SCAN+U (U = 1.7 eV on Mn)", "before_relaxation": {"source": "a calculated one from the Materials Project", "space_group": "Pnma", "cell": {"a": 7.096, "b": 9.99, "c": 6.969}, "sites": [["K", "4c", 0.0495, 0.25, 0.4873], ["Mn", "4a", 0, 0, 0], ["Cl", "4c", 0.4936, 0.25, 0.5608], ["Cl", "8d", 0.2079, 0.531, 0.7072]]}}, "notes_on_the_results": {"notes": ["Through its 6 Cl, Mn shares corners with 6 Mn (Mn–Cl–Mn 155 to 158°). That count leaves out K.", "The crystal lies 5 meV per atom above another structure of this formula, one from the Materials Project in space group Pnma too but with its atoms arranged differently. That structure has a formation energy of −1.909 eV per atom and 24.7 Å³ per atom, and is listed with 20 atoms in its primitive cell. On its own mesh of k-points, that structure's gap is 4.1 eV in r²SCAN+U (a full calculation may find another magnetic order, and a gap that differs by about 1 eV).", "Occupations of the d shells' natural orbitals, out of 1 for each spin, with U = 1.7 eV on Mn: Mn, majority 1.00 × 3, 0.99 × 2 and minority 0.09 × 2, 0.03 × 2, 0.02.", "The band gap is indirect, from the zone-boundary point k = (0, 0.5, 0.5) to the zone-boundary point k = (0.5, 0, 0.5). The least direct gap lies at the zone-boundary point k = (0.5, 0, 0.5). Here k is in the reciprocal axes of the conventional cell."]}, "run_times": {"relaxation_and_ground_state": ["r²SCAN+U single point, 7 runs (20 atoms, spin-polarised): from 26 s (24 k-points, light settings) to 40 s (24 k-points) on 4 vCPUs (AMD EPYC), summing to 3.4 min.", "r²SCAN+U single point, 15 runs (spin-polarised): from 12 s (20 atoms, 24 k-points, light settings) to 27 s (20 atoms, 72 k-points) on 16 vCPUs (AMD EPYC), summing to 4.3 min.", "r²SCAN+U relaxation (20 atoms, 24 k-points, spin-polarised, 4 steps): 20 s on 16 vCPUs (AMD EPYC).", "r²SCAN+U single point with band energies, 2 runs (20 atoms, 72 k-points, spin-polarised): 33 s (bands at 55 k-points) and 44 s (bands at 74 k-points) on 16 vCPUs (AMD EPYC).", "Together these used 1.8 vCPU-hours."]}}